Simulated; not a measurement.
{"formula": "K2CuBr2Cl2", "space_group": "Fmmm", "property": "effective masses", "method": {"name": "r²SCAN+rVV10 without spin–orbit coupling or phonons, as the bare bands' conductivity masses, averaged over each edge's carriers at 300 K", "program": "The DFT code and BoltzTraP2 26.3.1"}, "notes": ["A carrier's mass is the harmonic mean over directions.", "The distance to the next band is the least at one k-point, among the states within 0.1 eV of the edge.", "The moments are held in their order, which a real crystal may have lost at 300 K. Another order, even of nearly the same energy, can halve or double a heavy mass.", "Values are capped at 50 mₑ. A heavier mass is only rough, and the interpolation's noise can make it far too light.", "The remaining notes are on the crystal's structure and ground state.", "Without a U, the gap in r²SCAN+rVV10 of a compound with moments on an open d shell can be several times too narrow.", "r²SCAN+rVV10 can choose the wrong magnetic order, or give one to a crystal that really has none."], "caution": "Some of these results are doubtful; see the notes after them.", "structure": {"cell": {"a": 8.188, "b": 9.472, "c": 10.746}, "sites": [["K", "8f", 0.25, 0.25, 0.25], ["Cu", "4a", 0, 0, 0], ["Br", "8h", 0, 0.2589, 0], ["Cl", "8i", 0, 0, 0.2095]], "relaxed_in": "r²SCAN+rVV10", "starting_structure": "a calculated one from the Alexandria database"}, "values": {"electron_mass_mₑ": 3.6, "electron_masses_by_direction_mₑ": {"along b": 1.5, "along c": 5.5, "along a": "over 50"}, "electron_density_of_states_mass_mₑ": 7.2, "effective_density_of_conduction_states_at_300_K_per_cm3": 4.8e+20, "distance_to_the_next_conduction_band_of_its_spin_eV": 2.77, "hole_mass_mₑ": 2.2, "hole_masses_by_direction_mₑ": {"along b": 0.97, "along c": 2.8, "along a": "over 50"}, "hole_density_of_states_mass_mₑ": 6.1, "effective_density_of_valence_states_at_300_K_per_cm3": 3.8e+20, "distance_to_the_next_valence_band_of_its_spin_eV": 0.48}, "ground_state": {"method": "r²SCAN+rVV10", "program": "dft", "energy_above_hull_meV_per_atom": 17, "magnetic_order": "antiferromagnetic"}, "notes_on_the_results": {"notes": ["Electrons: 1.53 mₑ along b, 5.50 along c and 1600 along a, with a harmonic mean of 3.58. Their density-of-states mass, with all bands and valleys, is 7.16 mₑ. At the edge's own wavevector, the next band of its spin lies 4.00 eV higher. Among the states within 0.1 eV of the edge, that vertical distance falls to about 2.77 eV.", "Holes: 0.97 mₑ along b, 2.82 along c and 5100 along a, with a harmonic mean of 2.17. Their density-of-states mass, with all bands and valleys, is 6.09 mₑ. At the edge's own wavevector, the next band of its spin lies 0.92 eV lower. Among the states within 0.1 eV of the edge, that vertical distance falls to about 0.48 eV.", "The gap of these bands, 0.98 eV, is well under HSE06's, 2.38, but HSE06 can overstate the gaps of such compounds, so either may be the nearer.", "The magnetic cell is twice as large as the crystal's primitive cell. That folds the bands, so the next band can be the same one, brought from another wavevector.", "The remaining notes are on the crystal's structure and ground state.", "A non-collinear magnetic order, of which none was calculated, is likely to be lower."], "on_the_method": {"known_error": "We have no test on magnets or on bands as narrow as its electrons', whose masses depend strongly on the functional, and whose real carriers often hop as small polarons."}}, "run_times": {"this_property": ["r²SCAN+rVV10 single point with band energies, 6 runs (14 atoms, 108 k-points, spin-polarised): from 10 s (bands at 2 k-points) to 38 s (bands at 320 k-points) on 16 vCPUs, summing to 2.6 min.", "BoltzTraP2, band interpolation and Boltzmann transport (14 atoms, 4 bands, 456 irreducible k-points): 3 s on 4 vCPUs (AMD EPYC).", "Together these used 41 vCPU-minutes."]}}